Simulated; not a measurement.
{"formula": "Cs2HgOsF6", "space_group": "C2/m", "property": "relaxed structure and formation energy", "method": {"name": "r²SCAN", "program": "dft", "known_error": "On oxides and halides in our tests, it missed measured formation enthalpies by 0.07 eV per atom and volumes by 1% on average. Its competing phases and elements may have used any of our builds. Put on one zero, their energies agreed within 0.13 meV per atom in nine of ten, but about one magnetic run in fifty ended in another state."}, "notes": ["A learned potential took the relaxation's first steps, and DFT finished it. No distortion of lower symmetry was looked for, except any that an order of spins or orbitals brings, so the crystal may be unstable against one.", "The values with spin–orbit coupling rest on a further run, with no atom moved and the spins started along c. All the others leave it out.", "The hull is built from a list of measured and predicted phases of these elements, in the same method. Most of those were relaxed by a learned potential and then loosely by DFT, which in a few left the potential's cell as it was.", "In our tests the cohesive energies of 22 transition metals missed by 0.4 eV per atom on average, and a compound carries its elements' errors in proportion.", "A label such as F1 counts that element's sites, in the structure's order.", "The formation energy is relative to bcc Cs, solid Hg, hcp Os and F₂ molecules.", "Our list of phases has no other structure of this formula, so none was compared.", "The magnetic orders were compared without spin–orbit coupling, which is strong on Os, and can change which is lowest.", "r²SCAN can choose the wrong magnetic order, or give one to a crystal that really has none."], "caution": "Some of these results are doubtful; see the notes after them.", "values": {"formation_energy_eV_per_atom": -2.218, "energy_above_hull_meV_per_atom": 66, "cohesive_energy_eV_per_atom": 3.74, "band_gap_eV": 0.75, "gap_is_direct": true, "least_direct_gap_eV": 0.75, "density_g_per_cm3": 5.55, "volume_Å3_per_atom": 23.04, "magnetic_order": "ferromagnetic", "kind_of_order_is_decided_in_this_method": false, "net_moment_μB_per_formula_unit": 2.0, "formation_energy_with_spin_orbit_eV_per_atom": -2.22, "band_gap_with_spin_orbit_eV": 0.77, "dimensions_of_bonding": 3, "is_polar": false, "nearest_neighbours_Å": {"Os–F": 1.92, "Cs–F": 2.98, "Hg–F": 3.13}, "neighbours": {"Cs": "9 F at 2.98 to 3.60 Å", "Hg": "6 F (4 at 3.13 and 2 at 3.24 Å) [HgF₆ octahedron, angles 72 to 108°]", "Os": "6 F (2 at 1.92 and 4 at 1.97 Å) [OsF₆ octahedron]", "F1": "1 Os at 1.92 Å, 3 Cs (1 at 3.15 and 2 at 3.40 Å) and 1 Hg at 3.24 Å", "F2": "1 Os at 1.97 Å, 3 Cs (1 at 2.98, 1 at 3.09 and 1 at 3.60 Å) and 1 Hg at 3.13 Å"}, "shortest_distances_of_other_pairs_Å": {"Cs–Hg": 3.94}, "lowest_mixture_of_other_formulas": [{"formula": "Cs2OsF6", "space_group": "P-3m1", "share_of_atoms": 0.9, "formation_energy_eV_per_atom": -2.537, "structure_is_by_analogy": true}, {"formula": "Hg", "share_of_atoms": 0.1}], "energy_above_that_mixture_meV_per_atom": 66}, "structure": {"cell": {"a": 11.155, "b": 6.547, "c": 7.254, "beta": 119.58}, "sites": [["Cs", "4i", 0.2397, 0, 0.7439], ["Hg", "2a", 0, 0, 0], ["Os", "2d", 0, 0.5, 0.5], ["F", "4i", 0.333, 0, 0.2301], ["F", "8j", 0.0689, 0.283, 0.3885]], "relaxed_in": "r²SCAN", "before_relaxation": {"source": "a calculated one from the Alexandria database", "space_group": "Fm-3m", "cell": {"a": 9.898}, "sites": [["Cs", "8c", 0.25, 0.25, 0.25], ["Hg", "4a", 0, 0, 0], ["Os", "4b", 0.5, 0.5, 0.5], ["F", "24e", 0.3002, 0, 0]]}}, "notes_on_the_results": {"notes": ["Another state ties with parallel spins, which are shown by convention.", "The crystal's relaxation began in space group Fm-3m with 10 atoms in the primitive cell, and didn't keep that symmetry.", "Through its 6 F, Hg shares corners with 6 Os. Through its 6 F, Os shares corners with 6 Hg. That count leaves out Cs.", "The magnetic order is undecided, since the lowest states are too close to rank with confidence.", "The band gap is direct, at the zone-boundary point k = (0.5, 0.5, 0). Both edges of the gap belong to the minority spin. The valence bands are as high at a point near k = (0, 0.54, 0), to within 0.01 eV. Here k is in the reciprocal axes of the conventional cell.", "Without a U, the gap in r²SCAN of a compound with moments on an open d shell can be several times too narrow."]}, "run_times": {"relaxation_and_ground_state": ["The learned potential PET-MAD, first guess at the structure, which DFT may not use (10 atoms): 9 s on 4 vCPUs (AMD EPYC).", "r²SCAN single point, 9 runs (10 atoms, spin-polarised): from 4 s (4×4×4 k-mesh, light settings) to 14 s (432 k-points) on 4 vCPUs (AMD EPYC), summing to 60 s.", "r²SCAN single point (20 atoms, 64 k-points, spin-polarised, light settings): 12 s on 16 vCPUs (Intel Xeon).", "r²SCAN relaxation (10 atoms, 6×6×6 k-mesh, spin-polarised, 4 steps): 13 s on 16 vCPUs (AMD EPYC).", "r²SCAN single point, 5 runs: from 3 s (10 atoms, 5×5×5 k-mesh, light settings) to 9 s (10 atoms, 192 k-points, spin-polarised) on 4 vCPUs (AMD EPYC), summing to 32 s.", "r²SCAN single point, 6 runs (spin-polarised): from 6 s (20 atoms, 96 k-points) to 61 s (40 atoms, 48 k-points) on 16 vCPUs, summing to 3.6 min.", "r²SCAN relaxation, 5 runs (spin-polarised): from 9 s (10 atoms, 75 k-points, 6 steps) to 2.3 min (40 atoms, 24 k-points, 28 steps) on 16 vCPUs, summing to 4.3 min.", "r²SCAN single point with band energies, 2 runs (10 atoms, 160 k-points, spin-polarised): 16 s (bands at 25 k-points) and 20 s (bands at 157 k-points) on 16 vCPUs (Intel Xeon).", "r²SCAN single point with band energies (10 atoms, 60 k-points, bands at 15 k-points, spin-polarised): 9 s on 4 vCPUs (AMD EPYC).", "r²SCAN+SOC single point with band energies (10 atoms, 60 k-points, bands at 15 k-points): 22 s on 16 vCPUs (Intel Xeon).", "Together these used 2.6 vCPU-hours."]}}